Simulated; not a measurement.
{"formula": "La4CoPt3", "space_group": "Pmm2", "property": "orbital make-up of the electronic states", "method": {"name": "r²SCAN, with Löwdin's projections of the states", "program": "our DFT code", "known_error": "In our tests on 61 crystals, our DFT code and VASP agreed within 0.05 eV on a centre and 1 point on a share nine times in ten, but another choice of orbitals often changes a share by 10 to 60% of itself, and typically moves a centre by 0.1 eV, or by 0.3 for an early metal's d and 0.7 for a metal's p."}, "notes": ["Our DFT code projects the states on free atoms' orbitals, made orthogonal by Löwdin's method, and our own script averages over energy, so counts and shares are approximate.", "A shell's centre is the mean energy of the middle 80% of its filled states, over all its element's atoms, and its marks are the means around their 10% and 90% points. Its count includes its share of the bonds, so a formally empty shell has one too.", "Energies are from the Fermi level, and states are counted down to −12 eV, or −17 for La 5d. A shell may have gaps between its marks, so its centre is a mean and needn't be a level. Weight in a distant band can pull a mark far out, and the centre too.", "Densities of states are of both spins, and are converged to about 5%, except beside narrow peaks and in dips. Those at the Fermi level are averaged over about 0.1 eV, so beside a steep edge they take in its tail.", "The rest of the states lies in shells that aren't named, such as most elements' outer s, or in no orbital, as between the atoms. Most metals' empty p shells aren't projected on, so their neighbours' counts and shares take in part of that weight.", "The d shell of La is wide enough to take in part of the neighbours' states, so its weight in the filled states and at the Fermi level can be too high.", "The f shell of La is empty in the free atom, so its count is mixed in from other states, and its weight in the filled states and at the Fermi level depends much on the projection.", "These states are calculated without spin–orbit coupling, which would split Pt 5d.", "The remaining notes are on the crystal's structure and ground state.", "r²SCAN puts the magnetic metals Cr, Fe and Co too low in energy beside many of their compounds, so one that has been made can seem unstable, most of all where that element is among its competing phases.", "r²SCAN can give a metal moments that are too large, or that the real one lacks, and can choose the wrong order."], "values": {"filled_shells": {"La 5d": {"electrons_per_atom": 2.2, "centre_eV": -2.42, "lower_mark_eV": -4.6, "upper_mark_eV": -0.3}, "La 4f": {"electrons_per_atom": 0.2, "centre_eV": -2.13, "lower_mark_eV": -4.0, "upper_mark_eV": -0.3}, "Pt 5d": {"electrons_per_atom": 8.9, "centre_eV": -3.41, "lower_mark_eV": -4.3, "upper_mark_eV": -2.4}, "Co 3d": {"electrons_per_atom": 7.9, "centre_eV": -1.56, "lower_mark_eV": -2.7, "upper_mark_eV": -0.6}}, "states_at_the_fermi_level_per_eV_per_atom": 0.67, "mean_states_per_eV_per_atom_in_ranges_from_the_fermi_level": {"−1.5 to 0 eV": 0.67, "−0.3 to 0 eV": 0.61, "0 to 0.3 eV": 0.77, "0 to 1.5 eV": 0.89}, "shares_at_the_fermi_level_percent": {"La 5d": 57, "Co 3d": 9, "Pt 5d": 6, "La 4f": 6, "the rest": 22}, "states_at_the_fermi_level_per_eV_per_atom_of_its_element": {"La 5d": 0.76, "La 4f": 0.079, "Pt 5d": 0.11, "Co 3d": 0.47}}, "structure": {"cell": {"a": 3.962, "b": 4.532, "c": 11.023}, "sites": [["La", "1a", 0, 0, 0], ["La", "1b", 0, 0.5, 0.2676], ["La", "1c", 0.5, 0, 0.5023], ["La", "1d", 0.5, 0.5, 0.7825], ["Pt", "1a", 0, 0, 0.7241], ["Pt", "1b", 0, 0.5, 0.5456], ["Pt", "1c", 0.5, 0, 0.2186], ["Co", "1d", 0.5, 0.5, 0.0489]], "relaxed_in": "r²SCAN", "starting_structure": "a guess, made by putting other elements into a known structure and scaling its cell"}, "ground_state": {"method": "r²SCAN", "program": "our DFT code", "energy_above_hull_meV_per_atom": 75, "magnetic_order": "antiferromagnetic"}, "notes_on_the_results": {"notes": ["Within 1.5 eV of the Fermi level the density of states, per eV and atom and averaged over about 0.1 eV, is highest (1.23) at the upper end of that range. Within 1.5 eV of the Fermi level it is lowest (0.14) at −1.40 eV."]}, "run_times": {"this_property": ["Our DFT code, r²SCAN single point with density of states (32 atoms, 144 k-points, 1,088-point k-mesh for the density of states, spin-polarised): 28 min on 16 vCPUs (AMD EPYC)."]}}